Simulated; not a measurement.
{"material": "amorphous SiO₂/largely crystalline HfO₂ with an oxide layer of 75% La and 25% B", "family": "dipole layers between amorphous silica and largely crystalline hafnia", "design": {"dopant": "B", "codopant": "La", "share": 75}, "added_cations_1e14_per_cm2": {"B": 1.81, "La": 5.44}, "method": "Learned potentials made this structure. NEP89 quenched the two films, and PET-MAD relaxed them, and then, with every mass set to 25 u, melted the middle of the stack at 5000 K, held it at 3200 K for 4.5 ps, cooled it to 1400 K in 9 ps and then to 100 K, and relaxed it. r²SCAN at 500 eV (PAW, Γ point, dipole correction) then relaxed it for up to 12 steps, towards 0.12 eV/Å. Atoms tagged 0 stayed where the potentials put them, and those tagged 2 moved as one body. The undoped stacks' and crystalline oxides' values were calculated beforehand in the DFT code, with the same PAW files. A threshold shift is the vacuum step of a blank, which is the same stack with a layer of HfO₂, less this stack's.", "check_against_measurements": "This method missed its check: for six elements, differences between mean shifts were 0.32 V off, where 0.25 was allowed and predicting no change gives 0.44. That supports a large change's direction, and not its size. The other quantities are unchecked.", "limits": "There is no silicon channel, gate metal or fixed charge, and the layer was put at the interface by hand. The potentials have no explicit long-range electrostatics. PET-MAD's energies favour large dipoles more than r²SCAN's do, so it probably exaggerates differences between layers. The slab's free faces can set its gap. The melt's height is fixed by an assumed volume for each oxide, which the added thickness mostly repeats.", "note": "This is one small glass. Its step scatters from glass to glass by 0.6 to 1.2 V, depending on the layer, so only the mean of many is a prediction. A state's shares are as the DFT code divides it among the atoms, and another division would give other shares.", "zero_of_the_shifts": "The blank only adds HfO₂ to HfO₂, which should shift nothing, yet its vacuum step lies 0.26 ± 0.05 V from that of the stack with no layer, for an unknown cause. So the zero of these shifts is unsure by about that much, and those from the blank were mostly more negative than the measured ones.", "threshold_shift_of_all_cells_V": {"mean": -0.609, "standard_error": 0.068, "cells": 127, "mean_from_the_stack_with_no_layer": -0.345}, "r2SCAN": {"vacuum_step_hafnia_less_silica_eV": -0.663, "slab_gap_eV": 4.371, "highest_filled_state_shares": {"Si": 0.0, "O": 0.95, "Hf": 0.05, "La": 0.0, "B": 0.0}, "lowest_empty_state_shares": {"Si": 0.03, "O": 0.52, "Hf": 0.21, "La": 0.21, "B": 0.02}, "threshold_shift_V": -1.358, "largest_force_left_eV_per_angstrom": 0.538, "dopants": {"B": {"effective_coordination_number": 2.95, "oxygen_bond_angstrom": 1.381, "share_of_its_oxygens_on_Si": 0.17, "share_of_its_oxygens_on_Hf": 0.17}, "La": {"effective_coordination_number": 5.38, "oxygen_bond_angstrom": 2.426, "share_of_its_oxygens_on_Si": 0.29, "share_of_its_oxygens_on_Hf": 0.52}}, "Si_O_Si_bridges": 43, "oxygens_on_one_Si": 10, "O_O_bonds": 0}, "structure_from_the_learned_potentials": {"cell_angstrom": [10.5, 10.5, 29.0], "elements": "Si O O Si O O Si O O O O O O O O O O O Si Si O Si O O O O Si Si O O Si O O Si Si O Si O Si Si O O O O Si Si O O O O O O O Si Si O O O Si Si Si O O Si O O O Si O O O Si O Hf Hf O Hf O O O Hf O O Hf O O O O O O Hf Hf Hf O O O O Hf O Hf Hf O O Hf Hf O O Hf O Hf Hf O Hf O Hf O Hf O O O O O Hf O O Hf O O O Hf O O O O O O O O O O O Hf O Hf O La La O La O O B O O O B O O La La La O O O", "tags": "11011001011100100110111101100100010001010000011110010010001101101000101011122212211221222112121122221112122112222112111122112212112121122122111211111111111111111111", "positions_angstrom": [[5.091, 9.205, 10.822], [3.499, 6.608, 9.69], [6.627, 9.704, 5.248], [9.098, 2.333, 11.611], [7.166, 6.286, 11.984], [6.718, 4.893, 7.442], [4.509, 2.993, 8.155], [5.877, 2.941, 9.015], [7.6, 8.615, 7.54], [10.3, 1.357, 12.166], [4.102, 5.358, 12.164], [8.979, 9.347, 9.641], [5.556, 5.339, 5.104], [1.045, 4.351, 5.765], [6.362, 8.696, 9.954], [8.348, 3.036, 8.105], [1.243, 9.675, 5.379], [7.566, 4.57, 10.085], [0.646, 6.293, 10.75], [0.204, 8.68, 6.155], [4.298, 8.017, 11.664], [7.088, 0.392, 12.418], [4.056, 9.841, 9.747], [0.568, 7.663, 9.924], [4.457, 6.346, 7.224], [7.777, 1.442, 11.334], [3.523, 6.591, 11.32], [7.862, 9.688, 6.325], [9.864, 2.401, 6.068], [1.07, 4.888, 10.032], [4.021, 10.445, 8.264], [7.293, 3.114, 5.657], [2.915, 6.08, 5.131], [0.741, 3.326, 9.703], [3.371, 5.82, 8.287], [4.822, 3.277, 6.575], [7.117, 3.914, 8.685], [0.809, 10.343, 10.072], [1.555, 5.878, 6.021], [8.116, 5.952, 10.756], [3.652, 4.265, 8.704], [3.831, 10.454, 5.144], [1.917, 5.953, 7.602], [3.85, 1.557, 8.354], [6.113, 4.17, 6.103], [1.173, 0.889, 11.285], [8.139, 6.915, 9.457], [2.523, 5.982, 15.096], [9.593, 0.296, 15.847], [1.891, 1.73, 5.997], [5.171, 9.845, 7.283], [1.687, 2.305, 10.571], [8.015, 0.734, 6.813], [0.844, 2.901, 6.502], [9.093, 0.657, 17.338], [9.223, 9.119, 5.647], [2.683, 10.059, 7.429], [0.941, 3.118, 8.115], [0.062, 9.097, 9.352], [7.727, 8.438, 9.137], [2.395, 0.167, 5.942], [1.897, 6.536, 11.807], [8.508, 9.738, 18.097], [8.362, 2.306, 6.634], [8.042, 9.657, 12.75], [4.749, 7.971, 5.225], [0.517, 7.113, 5.764], [4.431, 6.442, 5.61], [9.668, 5.988, 11.367], [0.293, 8.938, 7.762], [9.758, 3.008, 10.291], [5.069, 9.499, 5.684], [7.714, 1.574, 17.264], [3.792, 3.507, 18.75], [6.65, 2.375, 19.706], [3.762, 9.114, 22.076], [4.879, 7.366, 22.365], [6.244, 0.363, 23.837], [5.21, 0.391, 20.27], [3.76, 5.619, 22.077], [4.877, 0.364, 22.362], [10.174, 1.643, 18.074], [7.42, 4.17, 19.178], [7.543, 9.108, 23.466], [3.762, 2.117, 22.075], [6.63, 6.544, 17.767], [9.012, 5.612, 22.077], [6.288, 2.109, 21.879], [8.687, 0.358, 23.888], [2.701, 1.554, 18.884], [6.71, 6.052, 19.762], [2.294, 9.113, 23.47], [0.551, 5.503, 19.564], [3.438, 3.866, 23.889], [4.041, 8.018, 16.711], [5.01, 3.747, 20.261], [8.687, 3.857, 23.886], [4.877, 3.867, 22.363], [8.692, 7.36, 23.894], [7.539, 2.108, 23.463], [7.307, 8.458, 17.082], [8.609, 3.494, 12.675], [4.253, 3.096, 14.174], [2.291, 2.115, 23.465], [4.195, 0.189, 18.606], [0.995, 3.865, 23.839], [9.014, 9.108, 22.076], [1.051, 8.959, 19.606], [7.754, 7.674, 19.907], [10.131, 7.36, 22.368], [10.127, 3.86, 22.363], [1.042, 9.103, 21.886], [7.542, 5.609, 23.466], [7.848, 0.853, 20.049], [7.064, 9.576, 19.972], [3.443, 7.367, 23.896], [0.776, 2.124, 19.634], [5.003, 7.1, 20.157], [1.951, 3.967, 19.321], [3.072, 9.154, 19.222], [6.29, 9.106, 21.881], [6.25, 7.36, 23.839], [3.678, 7.516, 14.89], [1.946, 6.806, 18.684], [6.245, 3.863, 23.837], [2.291, 5.615, 23.469], [10.449, 7.362, 20.256], [1.038, 2.108, 21.881], [10.1, 5.522, 17.83], [6.439, 1.374, 15.653], [6.29, 5.61, 21.881], [6.76, 1.324, 13.704], [1.04, 5.609, 21.883], [10.153, 3.765, 20.256], [8.653, 7.418, 16.006], [3.438, 0.366, 23.887], [9.011, 2.108, 22.073], [4.158, 5.229, 17.943], [1.0, 7.36, 23.844], [0.996, 0.365, 23.838], [6.661, 3.385, 15.542], [3.88, 7.147, 18.459], [2.041, 8.722, 14.804], [10.128, 0.359, 22.363], [5.648, 10.319, 11.843], [8.051, 4.783, 16.799], [7.561, 7.753, 13.828], [4.412, 1.275, 15.787], [1.013, 0.278, 14.531], [5.251, 2.059, 18.238], [2.09, 0.331, 12.432], [3.667, 2.159, 15.009], [6.69, 9.637, 15.654], [2.294, 2.17, 15.049], [0.64, 9.069, 17.721], [9.234, 4.323, 13.662], [5.828, 9.343, 18.369], [5.519, 6.778, 14.367], [0.586, 7.304, 16.445], [6.121, 4.435, 13.445], [2.264, 4.272, 13.572], [0.262, 0.243, 20.238], [8.382, 5.182, 14.312], [0.03, 4.173, 13.939]]}, "structure_after_r2SCAN": {"cell_angstrom": [10.5, 10.5, 29.0], "elements": "Si O O Si O O Si O O O O O O O O O O O Si Si O Si O O O O Si Si O O Si O O Si Si O Si O Si Si O O O O Si Si O O O O O O O Si Si O O O Si Si Si O O Si O O O Si O O O Si O Hf Hf O Hf O O O Hf O O Hf O O O O O O Hf Hf Hf O O O O Hf O Hf Hf O O Hf Hf O O Hf O Hf Hf O Hf O Hf O Hf O O O O O Hf O O Hf O O O Hf O O O O O O O O O O O Hf O Hf O La La O La O O B O O O B O O La La La O O O", "tags": "11011001011100100110111101100100010001010000011110010010001101101000101011122212211221222112121122221112122112222112111122112212112121122122111211111111111111111111", "positions_angstrom": [[5.12, 9.189, 10.8], [3.544, 6.638, 9.666], [6.627, 9.704, 5.248], [9.122, 2.318, 11.496], [7.225, 6.36, 11.878], [6.718, 4.893, 7.442], [4.509, 2.993, 8.155], [5.873, 2.948, 9.019], [7.6, 8.615, 7.54], [10.265, 1.303, 12.034], [4.162, 5.368, 12.118], [9.011, 9.349, 9.629], [5.556, 5.339, 5.104], [1.045, 4.351, 5.765], [6.375, 8.659, 9.924], [8.348, 3.036, 8.105], [1.243, 9.675, 5.379], [7.586, 4.568, 10.072], [0.697, 6.278, 10.726], [0.204, 8.68, 6.155], [4.328, 8.009, 11.699], [7.172, 0.366, 12.228], [4.064, 9.801, 9.731], [0.591, 7.638, 9.889], [4.457, 6.346, 7.224], [7.782, 1.478, 11.151], [3.54, 6.585, 11.285], [7.862, 9.688, 6.325], [9.864, 2.401, 6.068], [1.154, 4.885, 10.015], [4.021, 10.445, 8.264], [7.293, 3.114, 5.657], [2.915, 6.08, 5.131], [0.794, 3.329, 9.7], [3.371, 5.82, 8.287], [4.822, 3.277, 6.575], [7.117, 3.914, 8.685], [0.902, 10.287, 10.106], [1.555, 5.878, 6.021], [8.174, 5.96, 10.686], [3.652, 4.265, 8.704], [3.831, 10.454, 5.144], [1.917, 5.953, 7.602], [3.85, 1.557, 8.354], [6.113, 4.17, 6.103], [1.194, 0.894, 11.3], [8.205, 6.904, 9.378], [2.904, 5.887, 14.791], [9.646, 0.859, 15.545], [1.891, 1.73, 5.997], [5.171, 9.845, 7.283], [1.726, 2.298, 10.561], [8.015, 0.734, 6.813], [0.844, 2.901, 6.502], [9.521, 1.039, 17.159], [9.223, 9.119, 5.647], [2.683, 10.059, 7.429], [0.941, 3.118, 8.115], [0.098, 9.089, 9.36], [7.764, 8.431, 9.13], [2.395, 0.167, 5.942], [1.938, 6.557, 11.767], [9.093, 10.068, 17.852], [8.362, 2.306, 6.634], [8.108, 9.599, 12.407], [4.749, 7.971, 5.225], [0.517, 7.113, 5.764], [4.431, 6.442, 5.61], [9.714, 5.966, 11.312], [0.293, 8.938, 7.762], [9.792, 3.041, 10.212], [5.069, 9.499, 5.684], [8.118, 1.912, 17.342], [4.354, 3.901, 18.341], [7.2, 2.613, 19.249], [4.326, 9.462, 21.618], [5.444, 7.714, 21.907], [6.809, 0.711, 23.38], [5.766, 0.771, 19.754], [4.325, 5.968, 21.619], [5.442, 0.713, 21.905], [10.712, 2.025, 17.673], [7.992, 4.449, 18.824], [8.107, 9.457, 23.008], [4.326, 2.465, 21.617], [7.186, 6.659, 17.266], [9.577, 5.96, 21.619], [6.853, 2.457, 21.421], [9.251, 0.707, 23.43], [3.225, 1.954, 18.39], [7.135, 6.295, 19.284], [2.859, 9.461, 23.012], [1.133, 5.832, 19.214], [4.002, 4.215, 23.431], [4.324, 8.172, 16.113], [5.61, 4.152, 19.813], [9.251, 4.206, 23.429], [5.441, 4.216, 21.905], [9.256, 7.709, 23.436], [8.104, 2.456, 23.006], [8.024, 8.543, 16.914], [8.725, 3.491, 12.577], [4.633, 3.011, 14.233], [2.856, 2.463, 23.007], [4.701, 0.582, 18.023], [1.56, 4.214, 23.381], [9.578, 9.457, 21.618], [1.517, 9.316, 19.018], [8.181, 7.976, 19.207], [10.695, 7.709, 21.91], [10.691, 4.208, 21.906], [1.607, 9.452, 21.428], [8.107, 5.958, 23.008], [8.387, 1.108, 19.794], [7.507, 9.916, 19.531], [4.008, 7.716, 23.438], [1.382, 2.482, 19.226], [5.512, 7.463, 19.698], [2.561, 4.344, 19.052], [3.538, 9.56, 18.666], [6.855, 9.455, 21.424], [6.814, 7.709, 23.381], [4.0, 7.436, 14.363], [2.451, 7.189, 18.278], [6.81, 4.212, 23.379], [2.856, 5.964, 23.011], [10.95, 7.727, 19.773], [1.603, 2.457, 21.423], [10.705, 5.64, 17.465], [7.025, 1.393, 15.505], [6.854, 5.959, 21.423], [6.968, 1.265, 13.548], [1.604, 5.957, 21.425], [10.713, 4.096, 19.828], [9.325, 7.607, 15.721], [4.002, 0.715, 23.43], [9.576, 2.456, 21.615], [4.659, 5.652, 17.593], [1.565, 7.708, 23.386], [1.56, 0.713, 23.38], [7.236, 3.352, 15.275], [4.379, 7.609, 17.987], [2.264, 8.573, 14.347], [10.692, 0.708, 21.906], [5.664, 10.343, 11.776], [8.669, 4.811, 16.534], [7.897, 7.802, 13.708], [4.947, 1.117, 15.766], [1.305, 0.167, 14.724], [5.739, 2.466, 17.784], [2.111, 0.484, 12.506], [4.121, 2.025, 15.039], [7.344, 9.61, 15.423], [2.758, 1.976, 15.14], [1.167, 9.429, 17.07], [9.476, 4.343, 13.444], [6.278, 9.622, 17.877], [5.878, 6.669, 14.184], [1.183, 7.294, 16.056], [6.385, 4.489, 13.355], [2.54, 4.018, 13.498], [0.844, 0.587, 19.753], [8.728, 5.3, 14.08], [0.282, 4.129, 13.676]]}, "run_times": ["melt and quench of 2 cells with the learned potential PET-MAD, 64 runs (164 atoms): 2,073 to 5,187 s each on 4 vCPUs (AMD EPYC, Intel Xeon).", "r²SCAN relaxation, 127 runs (164 atoms): 141 to 1,256 s each on 16 vCPUs (AMD EPYC, Intel Xeon).", "HSE06 single point, 4 runs (164 atoms): 614 to 1,033 s each on 16 vCPUs (Intel Xeon)."]}